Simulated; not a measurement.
{"formula": "Cu2SiSe2S", "space_group": "Cmc2_1", "property": "Seebeck coefficient against doping and temperature", "of": {"carriers": "electrons"}, "method": {"name": "Boltzmann equation at a constant relaxation time, on r²SCAN's bands with spin–orbit coupling", "program": "The DFT code and BoltzTraP2 26.3.1"}, "notes": ["BoltzTraP2 interpolated the bands from 204 k-points that symmetry leaves distinct, and misses further points near the edges by about 1 meV.", "Each mass is that of one parabolic band with as many electrons and the same conductivity or Seebeck coefficient. Those are of the electrons alone, and count the undoped crystal's own among them.", "The values without an axis are for grains of all orientations side by side.", "While one sign of carrier conducts, the coefficient depends on how the relaxation time changes with energy, and not on its length. The second set of values has scattering in proportion to the density of states, which in doped crystals missed measurements by more, nearly always falling short, and sometimes had the wrong sign.", "The highest power factor is sought among the dopings of 10¹⁷ to 10²¹ per cm³ that give the coefficient the carriers' own sign, and leave the Fermi level within 0.5 eV of the gap.", "Doping only moves the Fermi level in the static crystal's bands, which is crude at 10²¹ per cm³. Phonon drag and polarons are left out, and whether the crystal can be so doped or so heated isn't calculated.", "The remaining notes are on the crystal's structure and ground state.", "r²SCAN puts Cu's and Ag's filled d levels too high, so such a compound's gap is typically 0.6 to 1.1 eV too narrow, and can close."], "caution": "Some of these results are doubtful; see the notes after them.", "values": {"net_doping_per_cm3": [1e+18, 1e+19, 1e+20, 1e+21], "seebeck_coefficient_microvolt_per_K": {"300 K": [-428, -265, -150, -48], "600 K": [-612, -417, -238, -89], "900 K": [-654, -487, -295, -122]}, "seebeck_coefficient_with_scattering_by_density_of_states_microvolt_per_K": {"300 K": [-267, -89, -2, -1], "600 K": [-432, -238, -76, -10], "900 K": [-516, -333, -150, -29]}, "seebeck_coefficient_by_axis_microvolt_per_K": {"a": {"300 K": [-440, -276, -152, -41], "600 K": [-612, -416, -234, -79], "900 K": [-630, -479, -286, -110]}, "b": {"300 K": [-444, -280, -154, -49], "600 K": [-618, -423, -240, -87], "900 K": [-652, -486, -292, -115]}, "c": {"300 K": [-413, -251, -146, -52], "600 K": [-609, -415, -239, -96], "900 K": [-669, -492, -301, -133]}}, "conductivity_over_relaxation_time_1e18_per_ohm_m_s": {"300 K": [0.084, 0.74, 5.4, 35], "600 K": [0.049, 0.48, 4.4, 30], "900 K": [0.037, 0.35, 3.3, 24]}, "conductivity_over_relaxation_time_by_axis_1e18_per_ohm_m_s": {"a": {"300 K": [0.067, 0.6, 4.7, 29], "600 K": [0.041, 0.41, 3.7, 24], "900 K": [0.03, 0.29, 2.7, 19]}, "b": {"300 K": [0.06, 0.55, 4.4, 29], "600 K": [0.039, 0.38, 3.5, 24], "900 K": [0.029, 0.28, 2.7, 19]}, "c": {"300 K": [0.13, 1.1, 7.2, 49], "600 K": [0.068, 0.66, 5.9, 42], "900 K": [0.05, 0.48, 4.6, 35]}}, "undoped_seebeck_coefficient_microvolt_per_K": {"600 K": -290, "900 K": -163}, "undoped_seebeck_coefficient_with_scattering_by_density_of_states_microvolt_per_K": {"600 K": -667, "900 K": -354}, "undoped_seebeck_coefficient_by_axis_microvolt_per_K": {"a": {"600 K": 13, "900 K": 29}, "b": {"600 K": -283, "900 K": -152}, "c": {"600 K": -579, "900 K": -337}}, "undoped_conductivity_over_relaxation_time_1e18_per_ohm_m_s": {"600 K": 0.00013, "900 K": 0.0097}, "undoped_conductivity_over_relaxation_time_by_axis_1e18_per_ohm_m_s": {"a": {"600 K": 0.00014, "900 K": 0.0099}, "b": {"600 K": 0.00011, "900 K": 0.0078}, "c": {"600 K": 0.00015, "900 K": 0.011}}, "undoped_carriers_of_each_sign_per_cm3": {"600 K": 1700000000000000.0, "900 K": 1.7e+17}, "fermi_level_above_the_conduction_band_bottom_eV": {"300 K": [-0.04, 0.02, 0.1, 0.25], "600 K": [-0.2, -0.08, 0.05, 0.23], "900 K": [-0.39, -0.21, -0.03, 0.19]}, "conductivity_mass_in_electron_masses": {"300 K": [0.34, 0.38, 0.52, 0.79], "600 K": [0.57, 0.58, 0.64, 0.94], "900 K": [0.8, 0.81, 0.85, 1.1]}, "seebeck_mass_in_electron_masses": {"300 K": [0.6, 0.77, 1.3, 1.6], "600 K": [1.3, 1.3, 1.4, 1.6], "900 K": [1.5, 1.5, 1.5, 1.5]}, "highest_power_factor_over_relaxation_time_1e10_W_per_m_K2_s": {"300 K": 13, "600 K": 31, "900 K": 42}, "doping_at_that_power_factor_per_cm3": {"300 K": 2e+20, "600 K": 3e+20, "900 K": 5e+20}, "seebeck_coefficient_at_that_power_factor_microvolt_per_K": {"300 K": -113, "600 K": -154, "900 K": -174}, "gap_of_these_bands_eV": 1.1}, "structure": {"cell": {"a": 11.426, "b": 6.575, "c": 6.225}, "sites": [["Cu", "8b", 0.1508, 0.1731, 0], ["Si", "4a", 0, 0.3394, 0.4855], ["Se", "8b", 0.1636, 0.1768, 0.3826], ["S", "4a", 0, 0.3485, 0.8521]], "relaxed_in": "r²SCAN", "starting_structure": "a calculated one, made by putting other elements into a structure from the Materials Project or the Crystallography Open Database and relaxing it with the learned potential PET-OMat"}, "ground_state": {"method": "r²SCAN", "program": "dft", "energy_above_hull_meV_per_atom": 32, "magnetic_order": "none"}, "notes_on_the_results": {"notes": ["The undoped crystal's own electrons and holes change the coefficient by 10 μV/K or more up to 10¹⁸ per cm³ at 900 K, and the second set's often at heavier doping and lower temperature too. Those values hang on the gap, and on giving electrons and holes the same relaxation time. r²SCAN usually makes a gap too narrow. HSE06 gives these bands a gap of 1.87 eV.", "The bands have a gap of 1.10 eV, against a gap of 1.11 eV without spin–orbit coupling.", "Within 0.3 eV of their bottom, the conduction bands have minima at Γ (one valley) and at a point near k = (1, 0.33, 0.27) (4 valleys, 0.07 eV higher). Here k is in the reciprocal axes of the conventional cell. Valleys with a barrier of under 15 meV between them count as one.", "The undoped values hang on the gap, and the coefficient above all on the assumption that electrons and holes have the same relaxation time. At 600 K they hold only for a perfect crystal, since a real one's defects can outnumber so few carriers. At 600 K the coefficient can be tens of μV/K off, since the sums count no state over 18 kT from the Fermi level. At 300 K the gap is too wide for the sums to give them.", "The remaining notes are on the crystal's structure and ground state.", "Another structure of this formula, one from our own calculations in space group Cc, lies 22 meV per atom below the crystal."], "on_the_method": {"known_error": "In our only tests with gaps over 1 eV in r²SCAN, on three oxides and TiCoSb, whose gaps reach 2.2 eV, it fell short of all 14 measured coefficients, typically by a third."}}, "run_times": {"this_property": ["r²SCAN+SOC single point with band energies, 4 runs (12 atoms, 48 k-points): from 30 s (bands at 23 k-points) to 68 s (bands at 115 k-points) on 16 vCPUs (AMD EPYC), summing to 3.0 min.", "BoltzTraP2, band interpolation and Boltzmann transport (12 atoms, 18 bands, 204 irreducible k-points): 25 s on 4 vCPUs (AMD EPYC).", "BoltzTraP2, band interpolation and search for valleys (12 atoms, 18 bands, 204 irreducible k-points): 19 s on 4 vCPUs (AMD EPYC).", "Together these used 51 vCPU-minutes."]}}